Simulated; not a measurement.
{"formula": "Mo3Mn8Ir", "space_group": "P3m1", "property": "Bader charges", "method": {"name": "r²SCAN, with Bader's analysis of the density", "program": "our DFT code", "known_error": "In our tests on over 100 crystals, our DFT code's and VASP's mean charges of an element differed by 0.01 e in the median, and by about 0.3 e at most, in perchlorates, where our DFT code's match a calculation with all the electrons."}, "notes": ["Sites are numbered by element in the order of the structure's list, and are given only where an element's atoms differ by 0.05 e or more.", "A range is over the atoms of one site, which the magnetic order or its distortion makes unlike.", "A Bader charge is not an oxidation state: in a salt it's usually smaller, and in an alloy it also counts how the atoms share the space.", "Our own script averages the atoms' charges, and gives any maximum of the density on a bond between two like atoms of a non-metal or metalloid to those atoms.", "Electrons between the atoms, as in an electride, count as an atom's unless the density has a maximum there.", "The values leave out spin–orbit coupling.", "The remaining notes are on the crystal's structure and ground state.", "r²SCAN can give a metal moments that are too large, or that the real one lacks, and can choose the wrong order."], "caution": "The crystal's structure or ground state is in some doubt; see the notes after the results.", "values": {"mean_charges_e": {"Mo": 0.26, "Mn": 0.06, "Ir": -1.25}, "charges_of_unlike_sites_e": {"Mo1": 0.33, "Mo2": 0.2, "Mo3": 0.25, "Mn1": -0.09, "Mn2": 0.14, "Mn3": {"from": 0.0, "to": 0.07}, "Mn4": {"from": 0.08, "to": 0.17}}, "mean_basin_volumes_Å3": {"Mo": 15.7, "Mn": 11.4, "Ir": 20.1}}, "structure": {"cell": {"a": 4.834, "c": 7.817}, "sites": [["Mo", "1a", 0, 0, 0], ["Mo", "1a", 0, 0, 0.3515], ["Mo", "1b", "1/3", "2/3", 0.4961], ["Mn", "1c", "2/3", "1/3", 0.4253], ["Mn", "1c", "2/3", "1/3", 0.9259], ["Mn", "3d", 0.4933, 0.5067, 0.1754], ["Mn", "3d", 0.8401, 0.1599, 0.6768], ["Ir", "1b", "1/3", "2/3", 0.8577]], "relaxed_in": "r²SCAN", "starting_structure": "a calculated one from the Alexandria database"}, "ground_state": {"method": "r²SCAN", "program": "our DFT code", "energy_above_hull_meV_per_atom": 164, "magnetic_order": "antiferromagnetic"}, "notes_on_the_results": {"notes": ["The remaining notes are on the crystal's structure and ground state.", "A non-collinear magnetic order, of which none was calculated, is likely to be lower.", "In its magnetic order, a distortion strains the crystal by up to 0.3% and shifts atoms by up to 0.05 Å, which is averaged out in the structure that is given."]}, "run_times": {"this_property": ["Our DFT code, r²SCAN single point with Bader charges (24 atoms, 294 k-points, spin-polarised): 7.0 min on 16 vCPUs (AMD EPYC)."]}}